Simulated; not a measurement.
{"formula": "KNa(BH4)2", "space_group": "R-3m", "property": "band gap", "method": {"name": "HSE06, without phonons or spin–orbit coupling, but for the values that name the coupling", "program": "dft"}, "notes": ["HSE06's band edges were sought on its k-mesh, at points where the ground state's bands lie at or near their edges, and where its own levels pointed to a narrower gap. So a place that symmetry doesn't fix is usually taken from those bands, and is only rough.", "Coordinates of k are in the reciprocal axes of the conventional cell."], "caution": "The crystal's structure or ground state is in some doubt; see the notes after the results.", "values": {"band_gap_eV": 7.68, "gap_type": "indirect", "valence_top_at": "near k = (0.1, 0, 0)", "conduction_bottom_at": "zone-boundary point k = (0, 0.5, 1)", "least_direct_gap_eV": 7.9, "least_direct_gap_at": "near k = (0, 0.31, 1.38)", "band_gap_with_spin_orbit_eV": 7.68}, "structure": {"cell": {"a": 4.587, "c": 20.235}, "sites": [["K", "3a", 0, 0, 0], ["Na", "3b", 0, 0, 0.5], ["B", "6c", 0, 0, 0.2384], ["H", "6c", 0, 0, 0.1782], ["H", "18h", 0.1447, 0.8553, 0.2592]], "relaxed_in": "r²SCAN", "starting_structure": "a calculated one from the Materials Project"}, "ground_state": {"method": "r²SCAN", "program": "dft", "energy_above_hull_meV_per_atom": 1, "band_gap_eV": 6.84, "magnetic_order": "none"}, "notes_on_the_results": {"notes": ["Spin–orbit coupling doesn't change the gap in r²SCAN on this structure, and so is taken not to change HSE06's.", "The remaining notes are on the crystal's structure and ground state.", "Only estimates put some other structures of this formula higher, so one may still be lower. They rest on stored DFT results in the DFT code's r²SCAN+rVV10, shifted by a fit to the scale of the DFT code's r²SCAN. Only the shift depends on structures that a learned potential relaxed."], "on_the_method": {"known_error": "In our tests on 19 crystals other than halides to which it gave over 6 eV, HSE06 missed the measured gap, mostly an edge of absorption, by 0.65 eV on average, and was usually too narrow."}}, "run_times": {"this_property": ["HSE06 single point with band energies (12 atoms, 49 k-points, bands at 7 k-points): 5 s on 16 vCPUs (Intel Xeon).", "r²SCAN+SOC single point with band energies (12 atoms, 108 k-points, with a search for the band edges over many further k-points): 3 s on 16 vCPUs (AMD EPYC).", "Together these used 2.1 vCPU-minutes.", "Of these, the runs added for a study of the band edges with spin–orbit coupling (methods run: r²SCAN+SOC) used 48 vCPU-seconds.", "A calculation may also rest on runs that weren't added for it."]}}